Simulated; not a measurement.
{"formula": "ZrAsSe", "space_group": "P4/nmm", "property": "relaxed structure and formation energy", "method": {"name": "r²SCAN", "program": "dft", "known_error": "On compounds other than oxides and halides in our tests, it missed measured formation enthalpies by 0.06 eV per atom and volumes by 1.6% on average. Its competing phases and elements may have used any of our builds. Put on one zero, their energies agreed within 0.13 meV per atom in nine of ten, but about one magnetic run in fifty ended in another state."}, "notes": ["A learned potential took the relaxation's first steps, and DFT finished it. No distortion of lower symmetry was looked for, except any that an order of spins or orbitals brings, so the crystal may be unstable against one.", "The hull is built from a list of measured and predicted phases of these elements, in the same method. Most of those were relaxed by a learned potential and then loosely by DFT, which in a few left the potential's cell as it was.", "In our tests the cohesive energies of 22 transition metals missed by 0.4 eV per atom on average, and a compound carries its elements' errors in proportion.", "The states at the Fermi level are averaged over about 0.1 eV."], "structure": {"origin_choice": 2, "cell": {"a": 3.85, "c": 8.039}, "sites": [["Zr", "2c", 0.25, 0.25, 0.2567], ["As", "2a", 0.75, 0.25, 0], ["Se", "2c", 0.25, 0.25, 0.6249]], "relaxed_in": "r²SCAN", "before_relaxation": {"source": "a calculated one from the Alexandria database", "space_group": "P4/nmm", "origin_choice": 2, "cell": {"a": 3.851, "c": 8.135}, "sites": [["Zr", "2c", 0.25, 0.25, 0.2572], ["As", "2a", 0.75, 0.25, 0], ["Se", "2c", 0.25, 0.25, 0.6236]]}}, "values": {"formation_energy_eV_per_atom": -1.189, "energy_above_hull_meV_per_atom": 89, "cohesive_energy_eV_per_atom": 4.89, "band_gap_eV": 0.0, "states_at_fermi_level_per_eV_per_atom": 0.36, "unenhanced_sommerfeld_coefficient_mJ_per_K2_per_mol_of_atoms": 0.84, "density_g_per_cm3": 6.83, "volume_Å3_per_atom": 19.86, "magnetic_order": "none", "dimensions_of_bonding": 3, "is_polar": false, "nearest_neighbours_Å": {"As–As": 2.72, "Zr–As": 2.82, "Zr–Se": 2.88}, "neighbours": {"Zr": "4 As at 2.82 Å and 5 Se (4 at 2.88 and 1 at 2.96 Å)", "As": "4 As at 2.72 Å and 4 Zr at 2.82 Å", "Se": "5 Zr (4 at 2.88 and 1 at 2.96 Å)"}, "shortest_distances_of_other_pairs_Å": {"Zr–Zr": 3.85}, "lowest_mixture_of_other_formulas": [{"formula": "ZrAs2", "space_group": "Pnma", "share_of_atoms": 0.5, "formation_energy_eV_per_atom": -0.959, "structure_is_from": "the Materials Project"}, {"formula": "ZrSe2", "space_group": "P-3m1", "share_of_atoms": 0.5, "formation_energy_eV_per_atom": -1.577, "structure_is_from": "the Materials Project"}], "energy_above_that_mixture_meV_per_atom": 79}, "notes_on_the_results": {"notes": ["Through its 4 As and 5 Se, Zr shares faces with 4 Zr, edges with 8 Zr, and corners with 4 Zr.", "The formation energy is relative to ω-Zr (lower in r²SCAN than its usual form), black As (not its usual form) and trigonal Se.", "The crystal lies 89 meV per atom above another structure of this formula, one from Alexandria in space group Immm. That structure has a formation energy of −1.278 eV per atom and 20.7 Å³ per atom, and is listed with 6 atoms in its primitive cell. On its own mesh of k-points, that structure's gap is zero in r²SCAN.", "No lower state came from starting with parallel spins."]}, "run_times": {"relaxation_and_ground_state": ["The learned potential PET-MAD, first guess at the structure, which DFT may not use (6 atoms): 12 s on 4 vCPUs (AMD EPYC).", "r²SCAN single point, 5 runs (6 atoms): from 9 s (294 k-points, light settings) to 16 s (726 k-points) on 4 vCPUs (Intel Xeon), summing to 69 s.", "r²SCAN relaxation (6 atoms, 294 k-points, 6 steps): 19 s on 4 vCPUs (Intel Xeon).", "r²SCAN relaxation (6 atoms, 726 k-points, 4 steps): 9 s on 16 vCPUs (Intel Xeon).", "r²SCAN single point with band energies (6 atoms, 384 k-points, bands at 186 k-points): 19 s on 4 vCPUs (Intel Xeon).", "Together these used 10 vCPU-minutes."]}}